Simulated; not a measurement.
{"formula": "LaEu3V4O16", "space_group": "C222", "property": "orbital make-up of the electronic states", "method": {"name": "r²SCAN, with Löwdin's projections of the states", "program": "our DFT code", "known_error": "In our tests on 61 crystals, our DFT code and VASP agreed within 0.05 eV on a centre and 1 point on a share nine times in ten, but another choice of orbitals often changes a share by 10 to 60% of itself, and typically moves a centre by 0.1 eV, or by 0.3 for an early metal's d and 0.7 for a metal's p."}, "notes": ["Our DFT code projects the states on free atoms' orbitals, made orthogonal by Löwdin's method, and our own script averages over energy, so counts and shares are approximate.", "A shell's centre is the mean energy of the middle 80% of its filled states, over all its element's atoms, and its marks are the means around their 10% and 90% points. Its count includes its share of the bonds, so a formally empty shell has one too.", "What a shell has below the lowest energy that is counted, as in the 2s bands of N, O and F, is left out, so its count can be short.", "Energies are from the valence-band top, and states are counted down to −12 eV. A shell may have gaps between its marks, so its centre is a mean and needn't be a level. Weight in a distant band can pull a mark far out, and the centre too.", "The shares of the highest filled and the lowest empty state are means over any states that are degenerate with them. Those within 0.3 eV can differ, since a flatter band nearby can outweigh that state.", "The rest of the states lies in shells that aren't named, such as most elements' outer s, or in no orbital, as between the atoms. Most metals' empty p shells aren't projected on, so their neighbours' counts and shares take in part of that weight.", "The d shells of La and Eu are wide enough to take in part of the neighbours' states, so their weight in the filled states can be too high.", "The f shell of La is empty in the free atom, so its count is mixed in from other states, and its weight in the filled states depends much on the projection.", "These states are calculated without spin–orbit coupling, which would split Eu 4f.", "The remaining notes are on the crystal's structure and ground state.", "r²SCAN puts Eu's filled 4f levels too high, which narrows the gap of a compound of divalent Eu or closes it, and its volume can be 5% too small. It also binds trivalent Eu too weakly, by about 0.6 eV for each Eu atom beyond its usual error, in our test against measurement.", "Beside the open 4f shell of trivalent Ce, Eu or Yb, the gap in r²SCAN usually opens at the 4f levels, and was 4 to 8 times too narrow in our tests on five oxides.", "r²SCAN can choose the wrong magnetic order, or give one to a crystal that really has none."], "caution": "The crystal's structure or ground state is in some doubt; see the notes after the results.", "values": {"filled_shells": {"La 5d": {"electrons_per_atom": 1.1, "centre_eV": -2.65, "lower_mark_eV": -3.8, "upper_mark_eV": -1.2}, "La 4f": {"electrons_per_atom": 0.2, "centre_eV": -1.7, "lower_mark_eV": -3.1, "upper_mark_eV": -0.6}, "Eu 5d": {"electrons_per_atom": 1.1, "centre_eV": -2.7, "lower_mark_eV": -3.8, "upper_mark_eV": -1.2}, "Eu 4f": {"electrons_per_atom": 6.1, "centre_eV": -0.91, "lower_mark_eV": -1.8, "upper_mark_eV": -0.2}, "V 3d": {"electrons_per_atom": 2.9, "centre_eV": -3.1, "lower_mark_eV": -3.8, "upper_mark_eV": -2.1}, "O 2p": {"electrons_per_atom": 4.7, "centre_eV": -2.05, "lower_mark_eV": -3.6, "upper_mark_eV": -0.6}}, "shares_within_0.3_eV_of_the_valence_band_top_percent": {"Eu 4f": 52, "O 2p": 45, "V 3d": 1, "Eu 5d": 1, "the rest": 2}, "shares_within_0.3_eV_of_the_conduction_band_bottom_percent": {"Eu 4f": 89, "O 2p": 8, "V 3d": 1, "the rest": 1}, "shares_of_the_highest_filled_state_percent": {"Eu 4f": 55, "O 2p": 43, "the rest": 2}, "shares_of_the_lowest_empty_state_percent": {"Eu 4f": 92, "O 2p": 5, "V 3d": 1, "the rest": 1}, "other_spins_edge_below_the_valence_band_top_eV": 0.25, "other_spins_edge_above_the_conduction_band_bottom_eV": 2.71, "top_and_bottom_have_opposite_spins": false}, "structure": {"cell": {"a": 6.409, "b": 10.3, "c": 10.356}, "sites": [["La", "2a", 0, 0, 0], ["Eu", "2c", 0.5, 0, 0.5], ["Eu", "4k", 0.25, 0.25, 0.2532], ["V", "2b", 0, 0.5, 0], ["V", "2d", 0, 0, 0.5], ["V", "4k", 0.25, 0.25, 0.7429], ["O", "8l", 0.0788, 0.1608, 0.8325], ["O", "8l", 0.078, 0.3412, 0.655], ["O", "8l", 0.1664, 0.408, 0.091], ["O", "8l", 0.1702, 0.0901, 0.4096]], "relaxed_in": "r²SCAN", "starting_structure": "a guess, made by putting other elements into another crystal's structure, and relaxing or resizing it with learned potentials"}, "ground_state": {"method": "r²SCAN", "program": "our DFT code", "energy_above_hull_meV_per_atom": 4, "magnetic_order": "ferromagnetic", "kind_of_order_is_decided_in_this_method": false}, "notes_on_the_results": {"notes": ["The remaining notes are on the crystal's structure and ground state.", "Its Eu has a moment of about 6 μB, which marks it as trivalent, or nearly so. The real trivalent ion has no moment in its ground state, since its orbital moment, which is left out here, cancels its spin. r²SCAN also puts its one empty majority-spin 4f level at or just above the Fermi level, which closes any real gap or makes it far too narrow.", "The magnetic order is undecided, since the lowest states are too close to rank with confidence."]}, "run_times": {"this_property": ["Our DFT code, r²SCAN single point with density of states (24 atoms, 120 k-points, 4,056-point k-mesh for the density of states, spin-polarised): 17 min on 16 vCPUs (Intel Xeon)."]}}